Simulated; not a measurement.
{"formula": "Sr4AlMoO8", "space_group": "Cmmm", "property": "pair of antisites", "of": {"defect": "two of Al, Mo and Sr on each other's sites", "charge": 0}, "method": {"name": "r²SCAN+U (U = 2.7 eV on Mo) supercell, relaxed in a fixed cell", "program": "dft", "known_error": "It wasn't checked against measurement; in our tests larger cells changed it by up to 0.52 eV, and may change it by more where the two atoms aren't neighbours or leave their sites."}, "notes": ["Only the neutral defect was calculated, though in a crystal with a gap a charged one may cost less.", "The remaining notes are on the crystal's structure and ground state.", "The gap in r²SCAN+U may be too narrow, but a U on Mo or W can also open a gap in a crystal that is really a metal.", "r²SCAN+U can choose the wrong magnetic order, or give one to a crystal that really has none.", "A U can give moments to a compound with one d electron that really has none, as it does the metal SrVO₃, and VO₂, whose ions really pair."], "values": {"energy_to_exchange_two_nearby_atoms_eV": null}, "structure": {"cell": {"a": 5.4, "b": 12.677, "c": 5.459}, "sites": [["Sr", "4i", 0, 0.3502, 0], ["Sr", "4j", 0, 0.1453, 0.5], ["Al", "2a", 0, 0, 0], ["Mo", "2c", 0.5, 0, 0.5], ["O", "4i", 0, 0.1545, 0], ["O", "4j", 0, 0.3396, 0.5], ["O", "8o", 0.25, 0, 0.2459]], "relaxed_in": "r²SCAN+U (U = 2.7 eV on Mo)", "starting_structure": "a guess, made by putting other elements into another crystal's structure, and relaxing or resizing it with learned potentials"}, "ground_state": {"method": "r²SCAN+U", "program": "dft", "energy_above_hull_meV_per_atom": 0, "magnetic_order": "antiferromagnetic"}, "notes_on_the_results": {"notes": ["Its energy isn't settled. It changes how the orbitals are filled over 5.1 Å away, so the supercell has left the crystal's state. In a supercell of 84 atoms that repeats every 10.9 Å, the calculation gave 0.34 eV for the exchange of Al–Mo (3.84 Å). The swap is set against the supercell relaxed without it, which lies 0.12 eV under the undistorted crystal. The cell's net moment changed by 2.00 μB. A lone swap's energy in this crystal may be very different, so nothing here counts as a value. A learned potential (PET-OMat) gave DFT its first guess."]}, "run_times": {"this_property": ["The learned potential PET-OMat, relaxations of a supercell with an antisite pair (84 atoms, 5 defect positions): 64 s on 16 vCPUs (AMD EPYC).", "r²SCAN+U relaxation in a fixed cell, 3 runs (84 atoms, 8 k-points, spin-polarised): from 3.1 min (6 steps) to 4.8 min (10 steps) on 16 vCPUs (Intel Xeon), summing to 12 min.", "r²SCAN+U single point, 6 runs (spin-polarised): from 25 s (28 atoms, 48 k-points) to 1.8 min (84 atoms, 16 k-points) on 16 vCPUs, summing to 8.0 min.", "r²SCAN+U single point (28 atoms, 24 k-points, spin-polarised): 18 s on 4 vCPUs (Intel Xeon).", "Together these used 5.7 vCPU-hours.", "Its runs, timed or not, include those on the perfect crystal."]}}